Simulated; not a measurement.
{"formula": "PtAs2", "space_group": "Pa-3", "property": "point defect", "of": {"defect": "Se on As's site"}, "method": {"name": "HSE06 supercell at one k-point, with the atoms held where r²SCAN left them after a search in PBEsol, and corrected for its size", "program": "VASP 6.6.1, with our DFT code for the band gap and the permittivities, and pydefect 0.10.1 for the correction", "known_error": "Twenty donors' levels were 0.13 eV from measured ones on average, but the eight deeper than 0.1 eV were 0.3 off and the worst 1.2."}, "notes": ["Charges from +1 to −1 were calculated, in a supercell of 48 atoms whose images lie 10.4 Å apart. There, at one mean-value k-point, away from Γ, VASP relaxed ten defect structures with PBEsol, and then, with r²SCAN, the best at each charge that the defect held. A relaxation stops, often at its first step in the second functional, once it is predicted to gain under 4 meV more in the first or 8 meV in the second, and that gain is counted. One that runs out of steps may have up to 50 meV left. The size correction (after Kumagai and Oba) uses a static permittivity of 27.", "Only the nearest neighbours are listed, so longer bonds may be left out.", "A shallow level's depth isn't the hybrid's own, since the model takes its mass and permittivity from the study in r²SCAN."], "caution": "Some of these results are doubtful; see the notes after them.", "values": {"host_band_gap_eV": 0.61, "stable_charges": [1, 0], "further_charges_may_be_stable": true, "transition_levels": [{"charges": "+1/0", "above_valence_band_eV": 0.61, "below_conduction_band_eV": 0.0, "kind": "shallow donor"}]}, "structure": {"cell": {"a": 6.009}, "sites": [["Pt", "4a", 0, 0, 0], ["As", "8c", 0.384, 0.384, 0.384]], "relaxed_in": "r²SCAN", "starting_structure": "a measured one from the Crystallography Open Database"}, "ground_state": {"method": "r²SCAN", "program": "our DFT code", "energy_above_hull_meV_per_atom": 0, "magnetic_order": "none"}, "notes_on_the_results": {"notes": ["VASP then ran HSE06 on two of the defect's structures and on the perfect cell, with the atoms held. Those are the states that were stable in r²SCAN or might become so, and the hybrid hasn't tested any other charge. The valence-band top is the perfect cell's highest level, moved by r²SCAN's step from its k-point to the true top, and the gap of 0.6 eV is HSE06's by our DFT code. These values leave out spin–orbit coupling, which widens the ground state's gap by 0.02 eV.", "As the Fermi level rises through the gap, the defect's charge goes from +1 to 0. (+1/0) is shallow: no deeper state of its electron was found, and a hydrogen-like model with a calculated band mass of 0.18 free-electron masses binds it by under 0.01 eV. No negative state was found to be stable in the gap.", "Counting from the valence-band top, the study from r²SCAN's energies, in the same gap, has (+1/0) shallow, under 0.01 eV from the conduction-band bottom by a hydrogen-like model.", "At a charge of +1, it has 1 As at 2.45 Å and 3 Pt at 2.53 Å, where As had 1 As at 2.42 Å and 3 Pt at 2.51 Å.", "In HSE06 some of the charge is in a band at a charge of 0, so that state is left out.", "This method can miss carriers that trap themselves on low-spin Co in its oxides, so it may miss one on Pt here, and a shallow level may in truth be deep. At a charge of −1 the extra electrons spread widely from each of the search's usual starting structures that settled in PBEsol, whose conduction band lies too low. So four distorted starting structures were relaxed again at a k-point where that band lies 0.11 eV higher. None gave a settled structure with those electrons localised in the gap. A DX centre isn't ruled out.", "These further numbers aren't settled. A state at a charge of 0 isn't counted, since some of the charge is in a band. If it is counted, then by HSE06's own states, at +1 and 0, (+1/0) lies 0.28 eV inside the conduction band. The energy of so spread an electron depends on the cell. At its one k-point, the perfect crystal's lowest empty level lies 0.58 eV above the conduction-band bottom, and the electron gains up to 0.15 eV by exchange with itself.", "The remaining notes are on the crystal's structure and ground state.", "In r²SCAN, a gap as narrow as this crystal's is often half the real one, or less."]}, "run_times": {"this_property": ["Our DFT code, r²SCAN single point (12 atoms, 54 k-points): 7 s on 4 vCPUs (AMD EPYC).", "Our DFT code, HSE06 single point with band energies (12 atoms, 5×5×5 k-mesh, bands at 3 k-points): 2.0 min on 16 vCPUs (AMD EPYC).", "Our DFT code, r²SCAN single point with band energies (12 atoms, 5×5×5 k-mesh, bands at 4 k-points): 7 s on 4 vCPUs (AMD EPYC).", "Our DFT code, r²SCAN DFPT Γ-point phonons, permittivity and Born charges with their ground state (12 atoms, 5×5×5 k-mesh, further k-points of its own for the field's response): 61 s on 16 vCPUs (Intel Xeon).", "pydefect, finite-size charge corrections, 10 runs: 2 s each on 4 vCPUs (AMD EPYC), summing to 20 s.", "Its runs, timed or not, include those on the perfect crystal, and the semilocal search for the defect's structures."]}}